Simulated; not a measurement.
{"material": "amorphous La₂O₃", "defect": "interstitial O", "method": "These results are calculated by density functional theory, in the hybrid HSE06 unless a key names another functional. The film is modelled by 6 periodic cells, with no surface, which were chosen from 9 for a low energy and a wide gap. First the learned potential PET-MAD-S 1.6 quenched them from the melt at about 400 K/ps, with springs to keep hot anions from pairing. r²SCAN then aged each by keeping whichever of over 100 local disturbances lowered it, and r²SCAN+rVV10 relaxed it to zero stress. Plain r²SCAN then relaxed its atoms once more. Each site is a random hollow of a cell. The film only relaxes about the defect, and isn't melted or annealed with it. The search can move the defect by a bond or more, and to another place at each charge. Our plane-wave PAW DFT code relaxed each charge at fixed volume and spin, first in r²SCAN (500 eV) from distorted starts and from the neighbouring charges' structures, and then in HSE06 (450 eV) from the best of those, at Γ. Spin–orbit coupling and zero-point motion are left out. Charged cells have Kumagai and Oba's correction, and vertical levels that of Gake et al., both in our own code, with the film's dielectric constants from perturbation theory in r²SCAN, at Γ in one to three of its cells.", "known_error": "In our tests, mostly on vacancies, H and main-group guests in oxides and nitrides, a site's thermodynamic level in HSE06 moved by 0.05 eV in VASP at the same structures (root mean square), by 0.2 in a cell four times as large, and by 0.2 with 60% more starts, which moved a mean of six sites by 0.1. Most hardly moved, and a few by 1 eV or more. Those starts moved HSE06's vertical levels by 0.4 eV, and formation energies in both HSE06 and r²SCAN by 0.2, apart from two sites in Si₃N₄. Where we compared them, HSE06's gaps of such cells lay from about 1.5 eV under measured ones (SiO₂ and AlN) to about 1 over (Nb₂O₅), so whether a level near an edge is in a real film's gap isn't settled.", "check_against_measurements": "In HSE06, eleven vertical levels in amorphous oxides were 0.9 eV from measured absorption, photoemission and detrapping energies (root mean square), which misses our bar of 0.6, though an absorption also has the attraction that these leave out. The error in a change was 1.2 eV, against 2.1 for predicting none. HSE06's thermodynamic levels in two silicate glasses failed against redox potentials in melts: under 80% of pairs were in order, and changes were worse than predicting none. A melt compensates each charge and these cells don't, and the errors follow the defect's charge, by about 1 eV for each unit.", "definitions": "A level is the Fermi level at which two relaxed charges are equal in energy, whatever barrier lies between them. A vertical level keeps the atoms of its first charge, and has no attraction between electron and hole. Each method's edges are its own highest filled and lowest empty levels of the same cell with nothing added. They can be tail states, and they and the film's own traps can lie on the miscoordinated atoms that a fast quench leaves. U is the level at which a charge gains an electron less that at which it loses one. It is given only at sites where every carrier is on or beside the defect, so its mean needn't be the difference of the mean levels. A carrier counts as spread if under about half of it lies in a sphere of 15 atoms' volume. So small a cell can't hold a shallow, hydrogen-like state. A state with no unpaired electron is spin-restricted. Each method has its own state of each charge, which is the lowest that it found, except that one with a spread carrier has to be 0.7 eV lower to count, and one with a carrier trapped elsewhere 0.5 eV. Charges that weren't tried can be lower, as the film itself can trap further carriers. A bond is any contact within 0.45 Å of the covalent radii's sum that no third atom bridges at over 80°. Formation energies have the Fermi level at the method's own valence edge, and exchange atoms with O₂ molecules. They leave out what the glass itself gained, where undoing the defect shows a gain. An atom's spin or share is that in its Voronoi cell.", "charges_tried": ["+1", "0", "−1", "−2"], "site": "1 of 6", "place_angstrom": [9.31, 3.63, 1.84], "the_host_cells_atoms_by_number_of_bonds_in_r2scan": {"La": {"5": 2, "6": 22, "7": 17, "8": 1}, "O": {"3": 2, "4": 44, "5": 15, "6": 2}}, "structure_before_relaxing_made_from_the_r2scan_host": {"lattice_angstrom": [[12.027, 0.23, 0.23], [0.225, 12.414, -0.317], [0.245, -0.328, 12.133]], "positions_angstrom": {"La1": [8.21, 11.82, 6.51], "La2": [6.06, 0.1, 10.28], "La3": [2.31, 11.12, 9.7], "La4": [4.23, 10.18, 3.52], "La5": [5.82, 3.58, 11.82], "La6": [10.24, 11.91, 10.28], "La7": [8.06, 4.83, 2.61], "La8": [2.68, 5.59, 10.48], "La9": [1.64, 2.22, 10.28], "La10": [10.46, 7.85, 5.32], "La11": [8.44, 8.94, 8.68], "La12": [3.69, 0.41, 1.14], "La13": [8.68, 6.9, 11.78], "La14": [6.08, 7.59, 5.55], "La15": [1.89, 1.33, 4.78], "La16": [4.69, 2.47, 7.89], "La17": [1.86, 6.72, 3.96], "La18": [10.92, 2.04, 8.06], "La19": [7.89, 3.05, 5.91], "La20": [10.48, 9.98, 0.78], "La21": [12.02, 8.44, 9.94], "La22": [5.65, 0.74, 4.33], "La23": [10.21, 0.74, 4.25], "La24": [6.44, 10.21, 0.36], "La25": [6.69, 5.4, 8.74], "La26": [4.8, 11.11, 6.89], "La27": [12.77, 10.44, 3.64], "La28": [10.15, 3.08, 11.61], "La29": [5.02, 7.0, 1.94], "La30": [11.16, 4.2, 4.68], "La31": [8.05, 9.98, 3.64], "La32": [2.45, 8.18, 7.1], "La33": [12.13, 0.87, 1.32], "La34": [2.09, 3.74, 1.67], "La35": [11.43, 6.48, 1.63], "La36": [10.75, 5.68, 8.29], "La37": [7.64, 1.15, 1.41], "La38": [1.79, 4.49, 6.97], "La39": [4.96, 8.41, 9.93], "La40": [-0.36, 10.62, 6.63], "La41": [4.68, 4.27, 4.52], "La42": [2.13, 8.89, 0.52], "O43": [6.67, 15.31, 3.55], "O44": [10.18, 0.83, 12.66], "O45": [6.18, 3.08, 9.66], "O46": [8.02, 11.68, 11.45], "O47": [12.71, 5.19, 3.24], "O48": [3.74, 9.72, 8.36], "O49": [10.08, 10.51, 5.04], "O50": [8.19, 8.41, 5.53], "O51": [3.61, -0.27, 5.23], "O52": [4.93, 5.98, 10.16], "O53": [11.24, 11.61, 2.31], "O54": [4.13, 9.05, 5.65], "O55": [0.99, 9.72, 8.24], "O56": [7.79, 3.27, 0.75], "O57": [0.81, 8.76, 5.38], "O58": [8.37, 9.17, 1.33], "O59": [9.26, 3.05, 3.93], "O60": [9.66, 4.15, 6.99], "O61": [2.84, 3.67, 8.86], "O62": [6.36, 1.2, 6.61], "O63": [0.34, 0.31, 9.21], "O64": [3.15, 6.08, 5.79], "O65": [12.26, -0.14, 5.5], "O66": [0.18, 1.83, 3.12], "O67": [6.65, 5.93, 0.74], "O68": [6.82, 10.91, 8.23], "O69": [5.76, 1.3, 12.34], "O70": [12.46, 2.97, 6.36], "O71": [11.65, 3.73, 9.54], "O72": [9.92, 6.11, 3.69], "O73": [10.47, 8.05, 7.76], "O74": [12.19, 3.25, 0.33], "O75": [6.25, 5.93, 3.83], "O76": [5.4, -0.7, 2.39], "O77": [9.75, 11.13, 8.1], "O78": [3.37, 2.08, 2.91], "O79": [2.57, 8.07, 10.4], "O80": [2.37, 11.26, 1.96], "O81": [3.37, 2.91, 5.96], "O82": [1.17, 6.3, 8.57], "O83": [11.95, 6.03, 6.03], "O84": [6.0, 8.74, 3.21], "O85": [3.52, 5.35, 2.78], "O86": [7.18, 8.46, 10.69], "O87": [1.92, 6.2, 12.65], "O88": [3.96, 0.41, 8.9], "O89": [8.23, 12.45, 3.33], "O90": [9.57, 5.42, 0.74], "O91": [2.79, 8.46, 2.81], "O92": [9.47, 1.61, 9.86], "O93": [2.41, 12.83, 11.41], "O94": [6.44, 10.93, 5.06], "O95": [6.06, 4.38, 6.74], "O96": [6.32, 7.57, 7.95], "O97": [8.83, 6.16, 9.56], "O98": [11.71, 8.67, 2.54], "O99": [3.4, 3.55, 11.76], "O100": [4.47, 8.76, 0.38], "O101": [9.95, 9.49, 10.46], "O102": [0.57, 10.22, 11.31], "O103": [11.13, 7.52, 11.95], "O104": [4.73, -1.43, 11.38], "O105": [9.4, 1.2, 6.42], "O106": [9.31, 3.63, 1.84]}}, "gap_in_hse06_ev": 4.92, "gap_in_r2scan_ev": 3.86, "levels": [{"charges": "+1/0", "above_valence_edge_in_hse06_ev": 0.66, "below_conduction_edge_in_hse06_ev": 4.26, "above_valence_edge_in_r2scan_ev": 0.12}, {"charges": "0/−1", "above_valence_edge_in_hse06_ev": 1.86, "below_conduction_edge_in_hse06_ev": 3.06, "above_valence_edge_in_r2scan_ev": 0.87}, {"charges": "−1/−2", "above_valence_edge_in_hse06_ev": 1.25, "below_conduction_edge_in_hse06_ev": 3.68, "above_valence_edge_in_r2scan_ev": 0.49}, {"charges": "0/−2", "above_valence_edge_in_hse06_ev": 1.55, "below_conduction_edge_in_hse06_ev": 3.37, "above_valence_edge_in_r2scan_ev": 0.68}], "vertical_levels": [{"from_charge": "+1", "to_charge": "0", "above_valence_edge_in_hse06_ev": 2.09, "below_conduction_edge_in_hse06_ev": 2.83}, {"from_charge": "−1", "to_charge": "−2", "above_valence_edge_in_hse06_ev": 3.01, "below_conduction_edge_in_hse06_ev": 1.91}, {"from_charge": "−2", "to_charge": "−1", "above_valence_edge_in_hse06_ev": 0.08, "below_conduction_edge_in_hse06_ev": 4.84}], "u_by_charge_in_hse06_ev": {"0": 1.2, "−1": -0.61}, "states_in_hse06": [{"charge": "+1", "unpaired_electrons": 1, "carriers": "on or beside the defect", "lowest_of_the_charges_tried_at_fermi_levels": "below 0.66 eV", "formation_energy_in_hse06_ev": -0.42, "formation_energy_in_r2scan_ev": 0.01, "correction_included_in_hse06_ev": 0.13, "bonds_of_the_added_O": "O at 1.31, La at 2.77, La at 2.83 Å", "O_atoms_that_moved_over_1.2_angstrom_and_may_have_moved_the_defect": 1, "new_bonds_between_anions": ["O59–O106 at 1.31 Å"], "atoms_with_most_spin": [{"atom": "O106", "spin": 0.49}, {"atom": "O59", "spin": 0.37, "from_the_added_atom_angstrom": 1.3, "bonds": "O at 1.31, La at 2.51, La at 2.54, La at 2.65, La at 2.74 Å"}], "other_minima": [{"uncorrected_energy_over_this_in_hse06_ev": -0.1, "unpaired_electrons": 1, "carriers": "some trapped elsewhere in the film"}], "unpaired_electrons_tried_in_either_method": [1, 3], "starts": {"HSE06": 2, "r²SCAN": 18}, "largest_force_ev_per_angstrom": 0.043, "relaxed_positions_of_atoms_that_moved_over_0.15_angstrom": {"La7": [8.01, 4.92, 2.5], "La10": [10.45, 7.77, 5.19], "La19": [7.83, 3.06, 6.08], "La23": [10.23, 0.51, 4.35], "O43": [6.78, 15.36, 3.7], "O49": [9.98, 10.67, 5.03], "O50": [8.23, 8.36, 5.31], "O66": [0.12, 1.8, 3.25], "O72": [9.91, 5.94, 3.66], "O98": [11.59, 8.56, 2.71], "O102": [0.64, 10.08, 11.31], "O106": [9.57, 2.64, 2.73]}}, {"charge": "0", "unpaired_electrons": 0, "carriers": "on or beside the defect", "lowest_of_the_charges_tried_at_fermi_levels": "above 0.66 eV and below 1.55 eV", "formation_energy_in_hse06_ev": 0.24, "formation_energy_in_r2scan_ev": 0.13, "bonds_of_the_added_O": "La at 2.34, La at 2.42, La at 2.45, La at 2.51 Å", "O_atoms_that_moved_over_1.2_angstrom_and_may_have_moved_the_defect": 2, "new_bonds_between_anions": ["O44–O58 at 1.46 Å"], "unpaired_electrons_tried_in_either_method": [0, 2], "starts": {"HSE06": 3, "r²SCAN": 26}, "largest_force_ev_per_angstrom": 0.034, "relaxed_positions_of_atoms_that_moved_over_0.15_angstrom": {"La13": [8.66, 6.76, 11.77], "La20": [10.65, 9.98, 0.67], "La24": [6.36, 10.26, 0.23], "La33": [12.08, 1.02, 1.34], "La36": [10.7, 5.57, 8.38], "La39": [5.01, 8.26, 9.91], "O44": [8.48, -2.21, 13.85], "O45": [6.09, 2.93, 9.69], "O46": [7.95, 11.79, 11.24], "O50": [8.22, 8.54, 5.7], "O73": [10.34, 7.89, 7.94], "O78": [3.23, 2.09, 2.83], "O79": [2.68, 7.91, 10.37], "O89": [8.19, 12.57, 3.49], "O97": [8.83, 5.54, 9.86], "O98": [11.96, 8.73, 2.26], "O101": [10.07, 9.61, 10.44], "O102": [0.8, 9.97, 11.32], "O103": [11.01, 7.41, 11.85], "O106": [9.92, 1.17, 0.45]}}, {"charge": "−1", "unpaired_electrons": 1, "carriers": "on or beside the defect", "formation_energy_in_hse06_ev": 2.1, "formation_energy_in_r2scan_ev": 1.0, "correction_included_in_hse06_ev": 0.0, "bonds_of_the_added_O": "La at 2.34, La at 2.43, La at 2.47, La at 2.47 Å", "O_atoms_that_moved_over_1.2_angstrom_and_may_have_moved_the_defect": 2, "atoms_with_most_spin": [{"atom": "O58", "spin": 0.53, "from_the_added_atom_angstrom": 5.2, "bonds": "La at 2.47, La at 2.50, La at 2.57, La at 2.58 Å"}, {"atom": "O44", "spin": 0.45, "from_the_added_atom_angstrom": 3.3, "bonds": "La at 2.35, La at 2.36, La at 2.41, La at 2.53 Å"}], "other_minima": [{"uncorrected_energy_over_this_in_hse06_ev": 2.61, "unpaired_electrons": 1, "carriers": "some trapped elsewhere in the film"}], "unpaired_electrons_tried_in_either_method": [1], "starts": {"HSE06": 2, "r²SCAN": 25}, "largest_force_ev_per_angstrom": 0.013, "relaxed_positions_of_atoms_that_moved_over_0.15_angstrom": {"La13": [8.66, 6.75, 11.79], "La14": [6.17, 7.79, 5.58], "La31": [8.06, 10.12, 3.59], "La37": [7.67, 1.0, 1.33], "La41": [4.73, 4.43, 4.67], "O43": [6.62, 15.41, 3.64], "O44": [8.52, -1.75, 13.89], "O46": [7.98, 11.8, 11.15], "O49": [10.2, 10.52, 4.94], "O50": [8.24, 8.61, 5.69], "O58": [8.39, 8.84, 1.39], "O73": [10.35, 7.91, 7.9], "O75": [6.31, 6.04, 3.95], "O78": [3.2, 2.03, 2.77], "O89": [8.16, 12.63, 3.7], "O97": [8.81, 5.65, 9.77], "O98": [11.9, 8.74, 2.33], "O102": [0.69, 10.07, 11.31], "O103": [11.01, 7.42, 11.86], "O106": [9.97, 1.16, 0.45]}}, {"charge": "−2", "unpaired_electrons": 0, "lowest_of_the_charges_tried_at_fermi_levels": "above 1.55 eV", "formation_energy_in_hse06_ev": 3.35, "formation_energy_in_r2scan_ev": 1.49, "correction_included_in_hse06_ev": 0.11, "bonds_of_the_added_O": "La at 2.33, La at 2.41, La at 2.44, La at 2.52 Å", "O_atoms_that_moved_over_1.2_angstrom_and_may_have_moved_the_defect": 2, "unpaired_electrons_tried_in_either_method": [0], "starts": {"HSE06": 2, "r²SCAN": 13}, "largest_force_ev_per_angstrom": 0.012, "relaxed_positions_of_atoms_that_moved_over_0.15_angstrom": {"La14": [6.16, 7.79, 5.51], "La24": [6.71, 10.21, 0.33], "La31": [8.0, 10.14, 3.53], "La41": [4.74, 4.43, 4.65], "O44": [8.61, -1.51, 13.97], "O46": [7.99, 11.79, 11.18], "O52": [4.89, 6.1, 10.02], "O53": [11.4, 11.59, 2.33], "O58": [8.31, 8.65, 1.3], "O78": [3.21, 1.98, 2.78], "O89": [8.09, 12.68, 3.88], "O98": [11.61, 8.57, 2.75], "O106": [10.01, 1.15, 0.49]}}]}